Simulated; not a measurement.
{"formula": "C15H6F3NO6S", "space_group": "P-1", "property": "electric field gradients and quadrupole couplings", "method": {"name": "r²SCAN+rVV10", "program": "dft", "known_error": "In our tests on 74 crystals, 83 quadrupole couplings of various elements lay typically 10% from the measured ones, and within 25% four times in five, though small ones can be far off."}, "notes": ["The gradients are for atoms at rest. Vzz is the tensor's principal value of largest size. A coupling is the size of eQVzz/h, for the isotope's tabulated quadrupole moment Q (Stone, IAEA, INDC(NDS)-0833, 2021). A site's number counts its element's sites in the structure's order.", "Our tests had no ²H, and no ¹⁴N in a molecule. Where water or a CH₃, NH₃ or NH₄ group turns, a measured coupling is an average, and can be far smaller.", "The remaining notes are on the crystal's structure and ground state.", "In a crystal of molecules, the gap in r²SCAN+rVV10 was typically 35 to 45% narrower than by G₀W₀ in our tests."], "caution": "Some of these results are doubtful; see the notes after them.", "structure": {"cell": {"a": 6.506, "b": 9.327, "c": 12.06, "alpha": 99.89, "beta": 105.43, "gamma": 93.33}, "sites": [["C", "2i", 0.0127, 0.2118, 0.4594], ["C", "2i", 0.0016, 0.8961, 0.6458], ["C", "2i", 0.0144, 0.0859, 0.8603], ["C", "2i", 0.0467, 0.4402, 0.6475], ["C", "2i", 0.1248, 0.6681, 0.3833], ["C", "2i", 0.1386, 0.7815, 0.4762], ["C", "2i", 0.155, 0.0243, 0.1907], ["C", "2i", 0.1606, 0.119, 0.2975], ["C", "2i", 0.1666, 0.0123, 0.698], ["C", "2i", 0.1693, 0.1038, 0.8042], ["C", "2i", 0.1854, 0.3227, 0.4981], ["C", "2i", 0.2065, 0.4369, 0.5921], ["C", "2i", 0.3171, 0.669, 0.9356], ["C", "2i", 0.338, 0.2323, 0.3454], ["C", "2i", 0.3338, 0.0519, 0.6505], ["H", "2i", 0.0205, 0.1569, 0.9422], ["H", "2i", 0.248, 0.6647, 0.338], ["H", "2i", 0.2738, 0.8641, 0.4985], ["H", "2i", 0.2982, 0.1917, 0.8416], ["H", "2i", 0.3365, 0.5244, 0.6162], ["H", "2i", 0.4107, 0.1216, 0.1853], ["O", "2i", 0.051, 0.5694, 0.7285], ["O", "2i", 0.0496, 0.4249, 0.8834], ["O", "2i", 0.1045, 0.3352, 0.1164], ["O", "2i", 0.3059, 0.0376, 0.1368], ["O", "2i", 0.344, 0.3292, 0.4436], ["O", "2i", 0.4877, 0.2495, 0.3031], ["N", "2i", 0.4735, 0.0965, 0.6186], ["S", "2i", 0.0478, 0.5693, 0.8598], ["F", "2i", 0.3281, 0.8007, 0.9086], ["F", "2i", 0.3463, 0.6828, 0.0505], ["F", "2i", 0.4663, 0.5941, 0.9044]], "relaxed_in": "r²SCAN+rVV10", "starting_structure": "a measured one from the Crystallography Open Database"}, "values": {"sites": {"C1": {"Vzz_1e21_V_per_m2": 1.58, "asymmetry": 0.57}, "C2": {"Vzz_1e21_V_per_m2": 2.84, "asymmetry": 0.11}, "C3": {"Vzz_1e21_V_per_m2": 2.33, "asymmetry": 0.24}, "C4": {"Vzz_1e21_V_per_m2": -4.18, "asymmetry": 0.93}, "C5": {"Vzz_1e21_V_per_m2": 2.34, "asymmetry": 0.31}, "C6": {"Vzz_1e21_V_per_m2": 3.28, "asymmetry": 0.33}, "C7": {"Vzz_1e21_V_per_m2": -3.62, "asymmetry": 0.55}, "C8": {"Vzz_1e21_V_per_m2": -0.75, "asymmetry": 0.74}, "C9": {"Vzz_1e21_V_per_m2": -1.24, "asymmetry": 0.76}, "C10": {"Vzz_1e21_V_per_m2": 3.62, "asymmetry": 0.28}, "C11": {"Vzz_1e21_V_per_m2": -3.65, "asymmetry": 0.53}, "C12": {"Vzz_1e21_V_per_m2": 2.08, "asymmetry": 0.32}, "C13": {"Vzz_1e21_V_per_m2": -2.86, "asymmetry": 0.03}, "C14": {"Vzz_1e21_V_per_m2": -3.45, "asymmetry": 0.52}, "C15": {"Vzz_1e21_V_per_m2": -3.61, "asymmetry": 0.07}, "H1": {"Vzz_1e21_V_per_m2": 2.86, "asymmetry": 0.07, "isotope": "2H", "quadrupole_coupling_size_MHz": 0.198, "highest_NQR_line_MHz": 0.152}, "H2": {"Vzz_1e21_V_per_m2": 2.88, "asymmetry": 0.07, "isotope": "2H", "quadrupole_coupling_size_MHz": 0.199, "highest_NQR_line_MHz": 0.153}, "H3": {"Vzz_1e21_V_per_m2": 2.82, "asymmetry": 0.06, "isotope": "2H", "quadrupole_coupling_size_MHz": 0.195, "highest_NQR_line_MHz": 0.149}, "H4": {"Vzz_1e21_V_per_m2": 2.87, "asymmetry": 0.06, "isotope": "2H", "quadrupole_coupling_size_MHz": 0.198, "highest_NQR_line_MHz": 0.152}, "H5": {"Vzz_1e21_V_per_m2": 2.74, "asymmetry": 0.07, "isotope": "2H", "quadrupole_coupling_size_MHz": 0.189, "highest_NQR_line_MHz": 0.145}, "H6": {"Vzz_1e21_V_per_m2": 2.83, "asymmetry": 0.18, "isotope": "2H", "quadrupole_coupling_size_MHz": 0.195, "highest_NQR_line_MHz": 0.155}, "O1": {"Vzz_1e21_V_per_m2": 17.1, "asymmetry": 0.7, "isotope": "17O", "quadrupole_coupling_size_MHz": 10.6, "highest_NQR_line_MHz": 2.95}, "O2": {"Vzz_1e21_V_per_m2": 10.8, "asymmetry": 0.14, "isotope": "17O", "quadrupole_coupling_size_MHz": 6.69, "highest_NQR_line_MHz": 2.0}, "O3": {"Vzz_1e21_V_per_m2": 10.9, "asymmetry": 0.11, "isotope": "17O", "quadrupole_coupling_size_MHz": 6.74, "highest_NQR_line_MHz": 2.02}, "O4": {"Vzz_1e21_V_per_m2": 13.4, "asymmetry": 0.41, "isotope": "17O", "quadrupole_coupling_size_MHz": 8.31, "highest_NQR_line_MHz": 2.41}, "O5": {"Vzz_1e21_V_per_m2": 15.1, "asymmetry": 0.16, "isotope": "17O", "quadrupole_coupling_size_MHz": 9.36, "highest_NQR_line_MHz": 2.79}, "O6": {"Vzz_1e21_V_per_m2": -12.7, "asymmetry": 0.39, "isotope": "17O", "quadrupole_coupling_size_MHz": 7.88, "highest_NQR_line_MHz": 2.3}, "N": {"Vzz_1e21_V_per_m2": -7.73, "asymmetry": 0.2, "Vzz_axis": "towards a neighbouring C", "isotope": "14N", "quadrupole_coupling_size_MHz": 3.82, "highest_NQR_line_MHz": 3.06}, "S": {"Vzz_1e21_V_per_m2": 7.33, "asymmetry": 0.5, "isotope": "33S", "quadrupole_coupling_size_MHz": 12.3, "highest_NQR_line_MHz": 6.4}, "F1": {"Vzz_1e21_V_per_m2": 27.7, "asymmetry": 0.04}, "F2": {"Vzz_1e21_V_per_m2": 27.6, "asymmetry": 0.04}, "F3": {"Vzz_1e21_V_per_m2": 27.6, "asymmetry": 0.04}}}, "ground_state": {"method": "r²SCAN+rVV10", "program": "dft", "energy_above_hull_meV_per_atom": 316, "magnetic_order": "none"}, "notes_on_the_results": {"notes": ["By Löwdin's projections, N's p orbital along the axis of Vzz holds 1.49 electrons, and the two across it 1.12 each on average. These counts move charge from anions to cations, so they compare only between sites with like neighbours, and to about 0.03 electron. In our tests such counts followed large changes of a gradient, but not always those of about 10%.", "Where the asymmetry is near 1, Vzz's sign and axis say little.", "The remaining notes are on the crystal's structure and ground state.", "Its volume ends 8% smaller than in the measured structure from which it began. The calculation leaves out thermal and zero-point expansion."]}, "run_times": {"this_property": ["r²SCAN+rVV10 single point with electric field gradients (64 atoms, 60 k-points): 57 s on 16 vCPUs (Intel Xeon).", "r²SCAN+rVV10 single point (64 atoms, 60 k-points): 31 s on 16 vCPUs (AMD EPYC).", "Together these used 23 vCPU-minutes."]}}